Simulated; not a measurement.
{"formula": "C13H10F2N2O3", "space_group": "P-1", "property": "relaxed structure and formation energy", "method": {"name": "r²SCAN+rVV10", "program": "dft", "known_error": "On molecular and organic crystals with hydrogen in our tests, none with a Hubbard U, it put 14 formation energies 0.1 eV per atom below their measured enthalpies, and made volumes 5% too small, on average. Its competing phases and elements may have used any of our builds. Put on one zero, their energies agreed within 0.13 meV per atom in nine of ten, but about one magnetic run in fifty ended in another state."}, "notes": ["The hull is built from a list of measured and predicted phases of these elements, in the same method. Most of those were relaxed by a learned potential and then loosely by DFT, which in a few left the potential's cell as it was.", "The formation energy leaves out zero-point energy, which matters with so much hydrogen, and in our tests those of compounds rich in N–H bonds lay 0.06 to 0.19 eV per atom below their measured enthalpies.", "The cohesive energy is relative to free atoms, and not to free molecules.", "An organic compound can lie far above the hull and still keep, since its bonds change only over high barriers.", "The groups are judged by their atoms' distances, and leave out bonds to metals.", "A label such as C1 counts that element's sites, in the structure's order.", "The formation energy is relative to graphite, H₂ molecules, O₂ molecules, N₂ molecules and F₂ molecules.", "Our list of phases has no other structure of this formula, so none was compared.", "In a crystal of molecules, the gap in r²SCAN+rVV10 was typically 35 to 45% narrower than by G₀W₀ in our tests."], "values": {"formation_energy_eV_per_atom": -0.381, "energy_above_hull_meV_per_atom": 257, "cohesive_energy_eV_per_atom": 5.16, "band_gap_eV": 3.44, "gap_is_direct": false, "least_direct_gap_eV": 3.45, "density_g_per_cm3": 1.59, "volume_Å3_per_atom": 9.74, "magnetic_order": "none", "covalent_groups_of_non_metals_per_formula_unit": {"C7H4F2O2": 1, "C6H6N2O": 1}, "dimensions_of_bonding": 0, "is_polar": false, "nearest_neighbours_Å": {"H–N": 1.01, "H–O": 1.06, "C–H": 1.08, "C–O": 1.23, "C–N": 1.33, "C–F": 1.35, "C–C": 1.38}, "neighbours": {"C1 and C12": "1 F at 1.35 Å and 2 C at 1.38 Å", "C2 and C4": "3 C at 1.39 to 1.50 Å", "C3, C6, C7, C8 and C9": "1 H at 1.08 Å and 2 C at 1.38 to 1.40 Å (C–C–C 117 to 119°)", "C5 and C13": "1 H at 1.08 Å, 1 N at 1.33 to 1.34 Å and 1 C at 1.38 to 1.39 Å (N–C–C 122°)", "C10": "2 O at 1.23 and 1.31 Å (124° apart) and 1 C at 1.49 Å", "C11": "1 O at 1.24 Å, 1 N at 1.33 Å (O–C–N 123°) and 1 C at 1.50 Å", "H1 and H8": "1 N at 1.01 to 1.03 Å, facing 1 O at 1.79 to 1.92 Å (N–H···O 161 to 178°)", "H2, H3, H4, H5, H6, H7 and H10": "1 C at 1.08 Å", "H9": "1 O at 1.06 Å, facing 1 N at 1.50 Å (O–H···N 169°)", "O1 and O3": "1 C at 1.23 to 1.24 Å", "O2": "1 H at 1.06 Å and 1 C at 1.31 Å", "N1": "2 H at 1.01 and 1.03 Å (118° apart) and 1 C at 1.33 Å", "N2": "2 C at 1.33 and 1.34 Å (119° apart)", "F1 and F2": "1 C at 1.35 Å"}, "lowest_mixture_of_other_formulas": [{"formula": "C", "share_of_atoms": 0.4}, {"formula": "NH4HCO3", "space_group": "Pccn", "share_of_atoms": 0.333, "formation_energy_eV_per_atom": -0.965, "structure_is_from": "the Materials Project"}, {"formula": "NH4HF2", "space_group": "Pmna", "share_of_atoms": 0.267, "formation_energy_eV_per_atom": -1.183, "structure_is_from": "the Materials Project"}], "energy_above_that_mixture_meV_per_atom": 257}, "structure": {"cell": {"a": 6.462, "b": 7.407, "c": 12.94, "alpha": 93.78, "beta": 90.33, "gamma": 108.97}, "sites": [["C", "2i", 0.0225, 0.2615, 0.4655], ["C", "2i", 0.0298, 0.1795, 0.1023], ["C", "2i", 0.0591, 0.0725, 0.1822], ["C", "2i", 0.058, 0.4699, 0.3295], ["C", "2i", 0.1232, 0.0519, 0.7752], ["C", "2i", 0.155, 0.4016, 0.4079], ["C", "2i", 0.168, 0.6008, 0.6896], ["C", "2i", 0.1827, 0.8419, 0.9312], ["C", "2i", 0.202, 0.8136, 0.5504], ["C", "2i", 0.1998, 0.6186, 0.2647], ["C", "2i", 0.231, 0.3158, 0.0593], ["C", "2i", 0.2912, 0.7407, 0.6286], ["C", "2i", 0.3561, 0.9674, 0.8826], ["H", "2i", 0.0688, 0.3563, 0.9286], ["H", "2i", 0.1084, 0.1394, 0.7135], ["H", "2i", 0.2223, 0.089, 0.2107], ["H", "2i", 0.2159, 0.7601, 0.9919], ["H", "2i", 0.246, 0.5499, 0.7504], ["H", "2i", 0.3018, 0.9234, 0.5037], ["H", "2i", 0.3299, 0.4564, 0.4225], ["H", "2i", 0.3493, 0.4819, 0.9406], ["H", "2i", 0.497, 0.7972, 0.253], ["H", "2i", 0.5242, 0.9842, 0.9036], ["O", "2i", 0.1349, 0.6571, 0.1822], ["O", "2i", 0.3966, 0.7022, 0.3046], ["O", "2i", 0.4083, 0.3528, 0.1077], ["N", "2i", 0.2107, 0.3906, 0.9707], ["N", "2i", 0.3268, 0.0705, 0.8066], ["F", "2i", 0.1154, 0.1947, 0.5412], ["F", "2i", 0.4903, 0.1871, 0.3542]], "relaxed_in": "r²SCAN+rVV10", "before_relaxation": {"source": "a measured one from the Crystallography Open Database", "space_group": "P-1", "cell": {"a": 6.57, "b": 7.68, "c": 13.084, "alpha": 92.36, "beta": 90.76, "gamma": 109.87}, "sites": [["C", "2i", 0.0249, 0.2648, 0.4659], ["C", "2i", 0.0305, 0.1789, 0.1024], ["C", "2i", 0.0586, 0.0744, 0.1817], ["C", "2i", 0.0589, 0.4676, 0.3299], ["C", "2i", 0.1225, 0.0486, 0.7751], ["C", "2i", 0.1559, 0.402, 0.4075], ["C", "2i", 0.1645, 0.6037, 0.6879], ["C", "2i", 0.1796, 0.8417, 0.9302], ["C", "2i", 0.1964, 0.8106, 0.5485], ["C", "2i", 0.198, 0.6158, 0.264], ["C", "2i", 0.2307, 0.3131, 0.0579], ["C", "2i", 0.2855, 0.7409, 0.6258], ["C", "2i", 0.3514, 0.9661, 0.8816], ["H", "2i", 0.088, 0.35, 0.9365], ["H", "2i", 0.107, 0.121, 0.7196], ["H", "2i", 0.193, 0.086, 0.2103], ["H", "2i", 0.215, 0.774, 0.9852], ["H", "2i", 0.234, 0.568, 0.7394], ["H", "2i", 0.288, 0.906, 0.5085], ["H", "2i", 0.304, 0.446, 0.4258], ["H", "2i", 0.331, 0.474, 0.9464], ["H", "2i", 0.493, 0.798, 0.2514], ["H", "2i", 0.496, 0.98, 0.9004], ["O", "2i", 0.1311, 0.6554, 0.1843], ["O", "2i", 0.394, 0.6958, 0.3018], ["O", "2i", 0.4061, 0.3472, 0.1043], ["N", "2i", 0.2101, 0.3888, 0.9705], ["N", "2i", 0.3243, 0.0684, 0.8058], ["F", "2i", 0.1181, 0.1999, 0.5415], ["F", "2i", 0.4972, 0.1876, 0.3577]]}}, "measured": ["Measured at 150 K: a = 6.570 Å, b = 7.680 Å, c = 13.084 Å, α = 92.36°, β = 90.76° and γ = 109.87° (Chem.Commun., 2014; COD 7111807). The relaxed volume is 5.8% smaller. In the measured cell, the relaxed fractional coordinates put every atom but H within 0.07 Å of its measured place, and every H within 0.24 Å. A measured place of H is often rough, above all where it was found with X-rays, which hardly see H and put it too near the atom that it is bonded to."], "notes_on_the_results": {"notes": ["DFT reaches this structure both by itself and after a learned potential has taken the relaxation's first steps. No distortion of lower symmetry was looked for, except any that an order of spins or orbitals brings, so the crystal may be unstable against one.", "Its volume ends 6% smaller than in the measured structure from which it began. The calculation leaves out thermal and zero-point expansion.", "The strongest bonds, judged by their lengths, form separate C₇H₄O₂F₂ and C₆H₆ON₂ groups, and the shortest contact between those is H–N at 1.50 Å. Between atoms other than H it is O–N at 2.55 Å.", "No moments survive from a start with parallel spins.", "The band gap is indirect, from a point near k = (0.06, 0.37, 0.23) to the zone-boundary point k = (0.5, −0.5, 0). The least direct gap lies at the zone-boundary point k = (0.5, −0.5, 0). Here k is in the reciprocal axes of the conventional cell."]}, "run_times": {"relaxation_and_ground_state": ["The learned potential PET-MAD, first guess at the structure, which DFT may not use (60 atoms): 35 s on 4 vCPUs (AMD EPYC).", "r²SCAN+rVV10 single point, 2 runs (60 atoms, 18 k-points, spin-polarised): 18 to 27 s each on 16 vCPUs (Intel Xeon).", "r²SCAN+rVV10 relaxation, 5 runs (60 atoms): from 16 s (18 k-points, 2 steps) to 46 s (18 k-points, 15 steps) on 16 vCPUs, summing to 2.1 min.", "r²SCAN+rVV10 single point with band energies, 3 runs (60 atoms, 18 k-points): from 6 s (bands at 15 k-points) to 37 s (bands at 89 k-points) on 16 vCPUs, summing to 68 s.", "Together these used 67 vCPU-minutes."]}}